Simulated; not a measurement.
{"formula": "LaNi2Al2", "space_group": "Fddd", "property": "Bader charges", "method": {"name": "r²SCAN, with Bader's analysis of the density", "program": "our DFT code", "known_error": "In our tests on over 100 crystals, our DFT code's and VASP's mean charges of an element differed by 0.01 e in the median, and by about 0.3 e at most, in perchlorates, where our DFT code's match a calculation with all the electrons."}, "notes": ["A Bader charge is not an oxidation state: in a salt it's usually smaller, and in an alloy it also counts how the atoms share the space.", "Our own script averages the atoms' charges, and gives any maximum of the density on a bond between two like atoms of a non-metal or metalloid to those atoms.", "Electrons between the atoms, as in an electride, count as an atom's unless the density has a maximum there."], "structure": {"origin_choice": 2, "cell": {"a": 5.222, "b": 10.713, "c": 12.853}, "sites": [["La", "8a", 0.125, 0.125, 0.125], ["Ni", "16g", 0.125, 0.125, 0.5227], ["Al", "16f", 0.125, 0.4345, 0.125]], "relaxed_in": "r²SCAN", "starting_structure": "a calculated one from the Alexandria database"}, "values": {"mean_charges_e": {"La": 1.42, "Ni": -1.89, "Al": 1.18}, "mean_basin_volumes_Å3": {"La": 22.0, "Ni": 22.3, "Al": 11.7}}, "ground_state": {"method": "r²SCAN", "program": "our DFT code", "energy_above_hull_meV_per_atom": 76, "magnetic_order": "none"}, "run_times": {"this_property": ["Our DFT code, r²SCAN single point with Bader charges (10 atoms, 500 k-points): 89 s on 4 vCPUs (Intel Xeon)."]}}